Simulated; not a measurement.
{"reaction": "[Ta(O₂)(OH)₃(H₂O)₂] + H₂O₂ ⇌ [Ta(O₂)₂(OH)(H₂O)₃] + H₂O", "what": "Exchange of hydroxide, oxide or water for H₂O₂, to give Ta(V) with 2 × peroxide, at a net charge of 0", "ligand": {"name": "peroxide", "as_a_neutral_molecule": "H₂O₂", "SMILES_without_its_movable_protons,_and_with_its_donors_numbered": "[O-:1][O-:2]"}, "about": "An equilibrium in water at 25 °C and infinite dilution, of the sort that decides what wet etches, cleans and polishes dissolve and keep in solution. A complex here has one central atom, and is given in its lowest form found, with whatever number of bound waters that has. Ions and ligands are crossed to fill series, so many of these species would really precipitate, polymerise or react further, or form too slowly to be seen, and none of that is considered.", "series": ["Exchange of hydroxide, oxide or water for H₂O₂, to give M(V) with 2 × peroxide, at a net charge of 0", "Exchange of hydroxide, oxide or water for L, with a charge of 0, to give Ta(V) with 2 × L, at a net charge of 0", "Exchange of hydroxide, oxide or water for H₂O₂, to give Ta(V) with n × peroxide, at a net charge of 0", "Exchange of hydroxide, oxide or water for H₂O₂, to give Ta(V) with 2 × peroxide, at a net charge of q"], "method": {"solvent": "There are two models of the water, both inside a continuum. The fuller one gives each solute 12 explicit outer waters, beyond any that are bound to its centre. The other has no outer waters. The continuum has no hydrogen bonds, and hydrates small or highly charged ions too weakly, so without outer waters a reaction that neutralises charge is often too favourable by many powers of ten.", "structures": "The learned potential OrbMol-v2, with a cheap continuum and corrections from DFT, searched the number of bound waters, the donors, the protons' places, the shape and the conformation. The lowest forms were then relaxed in B3LYP-D4 by PySCF, in C-PCM water with SMD's radii, with def2-SVP on H to F, def2-TZVP on heavier atoms (less the main groups' f functions), and diffuse functions on N, chalcogens and halogens. They were ranked by their free energy in ωB97M-V, the main method, less 8 kJ/mol for each bound water, which is our estimate of its gain from outer waters. The lowest was given outer waters, as were any close second and any likely form with one or two more bound waters, which may last only among outer ones. The lowest of those was then taken, by that method and the potential's vibrations, or by DFT's own where those were in doubt. It's used in every method. The model with no outer waters uses the form from which that cluster was begun, which needn't be its own lowest. Except under its clusters, a species is described below as it is with no outer waters.", "outer_waters": "The learned potential searched about 250 arrangements of the outer waters on that form, and B3LYP-D4 relaxed the whole of the likeliest cluster in which the solute keeps its protons and ligands. Its vibrations are from one-sided differences of DFT's forces, less the potential's estimate of their anharmonic error. A solute X has the chemical potential of X(H₂O)₁₂, less that of (H₂O)₁₂ at a twelfth of the liquid's concentration. One minimum so stands for the liquid's many arrangements. Bound waters may come off as it relaxes, which leaves more than 12 outer ones, and those further ones are subtracted at water's own chemical potential. The solute's conformation isn't searched again among the waters, so it may keep an inner hydrogen bond that they would really open. A free ligand, or an ion with only water's ligands, usually has the mean of two or three independent searches. Any CCSD(T) value with outer waters is ωB97M-V's, plus what CCSD(T) changes in the reaction without them, in which each proton is for this counted as H₃O⁺ less H₂O. There is none if a species has another form among the waters.", "free_energies": "All methods share the terms for nuclear motion: a rigid rotor with B3LYP-D4's unscaled harmonic vibrations, from differences of its forces, with Grimme's free-rotor entropy for modes under about 100 cm⁻¹. Small imaginary wavenumbers, which waters' nearly free turns often give, count as real. The terms include the spin's multiplicity and the symmetry number, which for a complex and its clusters is that of its donors on the nearest ideal polyhedron, halved if it's chiral and its ligand isn't. A linear complex has the whole molecule's, if that is larger. Other forms, conformers and orbital degeneracy aren't counted. Solutes are at 1 mol/L, and water is the pure liquid.", "stand_ins": "So it searched again, with a closed-shell element standing in for the centre, for the outer waters of [Ta(O₂)(OH)₃(H₂O)₂], and for the outer waters of [Ta(O₂)₂(OH)(H₂O)₃]. DFT relaxed both results with the real element, and the second was taken if it was clearly lower or a new form.", "energies": "Final energies are single points by PySCF, in the def2-TZVPD basis with density fitting, in SMD's continuum of water at 25 °C, with SMD18's radii for Br and I and at least 2 Å for each metal. Elements past Kr have def2's scalar-relativistic core potentials, and there is no other relativity, no spin–orbit coupling and no counterpoise correction. The second continuum is C-PCM, with 1.2 times the van der Waals radii (1.32 Å for H, and at least 2.4 Å for metals) and no surface tensions. The values in a vacuum are on the same structures. There most ions with two or more negative charges don't bind their last electrons, which only the basis holds in. CCSD(T) is a composite estimate of its basis limit in a vacuum, with ωB97M-V's solvation energy added: Hartree–Fock in quadruple zeta, MP2's correlation extrapolated from triple and quadruple zeta (both by PySCF), and Psi4's DLPNO-CCSD(T) less its local MP2 in triple zeta, with its normal cut-offs, but for a tight one on pairs and looser ones on triples. The bases are jun-cc-pV(n+d)Z for H, B to F and Al to Cl, cc-pwCVnZ for the d block, and aug-cc-pwCVnZ less its highest diffuse shell for the heavier p block, with core potentials from Cu on. The d block's outer cores and the heavier p block's d shells are correlated, and other cores are frozen. On 14 small reactions of ours, the local approximation was 0.014 eV (0.6% of their mean size) from canonical CCSD(T) on average, and at most 0.04 eV (3%), and bound every complex a little too weakly. The local approximation can err more for a metal's oxo ions than for other species. On seven such reactions it was within 0.04 eV of canonical CCSD(T) for four, and off by 1.0, 2.2 and 2.3 powers of ten for the rest, the last being for HMnO₄'s pKa with no outer waters, which it puts at −2.0 against the canonical −4.3 (about 50% off).", "water": "With outer waters, a water molecule's chemical potential is the step from (H₂O)₁₂ to (H₂O)₁₃, by the means of about 16 searches of each. Without them, it's that of one molecule in the continuum, at 55.34 mol/L.", "properties": "Charges, spins and Wiberg's bond orders are of ωB97M-V's orbitals in SMD, in intrinsic atomic orbitals that are built on the free atoms' Hartree–Fock orbitals. The frontier levels are that calculation's too, where the lowest empty one is often a diffuse state, and the dipole is about the centre of mass.", "tests": "Of 464 species that were searched again with twice the starts, 13 came out over 14 kJ/mol lower with outer waters, which is 2.5 powers of ten in a constant, and 13 as much higher. The largest fall was 25 kJ/mol. Of 925 searches of outer waters on ions that had several, 1 ended over 25 kJ/mol above their middle one, or the lower of two. Such a stray is left out, but wouldn't be noticed in a complex with a ligand, which nearly always has only one. In 189 reactions with no outer waters, ωB97M-V/def2-QZVPPD was 2.9 kJ/mol from the main method on average (4.2% of their free energies' mean size). In 189 reactions with no outer waters, ωB97M-V by Psi4 was 0.9 kJ/mol from the main method on average (1.3% of their free energies' mean size).", "runs": "The runs below include those on rival forms, whose warnings needn't apply to the forms that are used."}, "results": [{"model": "with 12 outer waters", "equation": "[Ta(O₂)(OH)₃(H₂O)₂] + H₂O₂ ⇌ [Ta(O₂)₂(OH)(H₂O)₃] + H₂O", "known_error": "We found too few measured constants of this sort to check it. As a rough guide, this is the check of our binding constants. Against 553 binding constants that were measured, or follow from measured constants, ωB97M-V's values with 12 outer waters were 2.5 powers of ten off on average (50% of their mean size), with a mean error of +1.8.", "scatter": "Independent searches of one solute's outer waters scatter by about 6 kJ/mol, which here is a standard deviation of about 1.5 in the value.", "log₁₀ K of exchange": {"ωB97M-V": 5.8, "PBE0-D3(BJ)": 6.1, "r²SCAN-D4": 6.2, "CCSD(T)": 8.1}, "agreement": "The 4 methods agree in sign, and span 2.3, or 40% of ωB97M-V's value. They share the structures and the model of the water, whose errors aren't in that spread."}, {"model": "with no outer waters", "equation": "[Ta(O₂)(OH)₃(H₂O)₂] + H₂O₂ ⇌ [Ta(O₂)₂(OH)(H₂O)₃] + H₂O", "known_error": "We found too few measured constants of this sort to check it. As a rough guide, this is the check of our binding constants. Against 553 binding constants that were measured, or follow from measured constants, ωB97M-V's values with no outer waters were 9.3 powers of ten off on average (185% of their mean size), with a mean error of +9.3.", "log₁₀ K of exchange": {"ωB97M-V": -0.3, "PBE0-D3(BJ)": -0.9, "r²SCAN-D4": 0.7, "LC-ωPBE-D3(BJ)": -1.1, "CCSD(T)": 2.1}, "agreement": "The 5 methods differ in sign, and span 3.2. They share the structures and the model of the water, whose errors aren't in that spread.", "in_another_continuum": {"ωB97M-V in C-PCM": -0.9}}], "free_energy's_parts_kJ_per_mol": {"ωB97M-V energy in a vacuum": -26.8, "ωB97M-V SMD solvation": 13.1, "B3LYP-D4 nuclear motion, with spin and symmetry": 15.2, "total with no outer waters": 1.5, "ωB97M-V change to the model with outer waters": -34.7, "total with 12 outer waters": -33.1}, "species": [{"species": "[Ta(O₂)(OH)₃(H₂O)₂]", "spin": "singlet", "coordination_number": 7, "shape": "distorted pentagonal bipyramidal", "opposite_each_other": ["H₂O and O of O₂", "H₂O and O of O₂", "H₂O and OH", "OH and OH"], "bonds_to_the_centre": [{"donor": "O of O₂", "B3LYP-D4_lengths_Å": [1.975, 1.988], "ωB97M-V_bond_orders": [0.76, 0.73]}, {"donor": "OH", "B3LYP-D4_lengths_Å": [1.953, 1.954, 1.986], "ωB97M-V_bond_orders": [0.84, 0.84, 0.79]}, {"donor": "H₂O", "B3LYP-D4_lengths_Å": [2.301, 2.304], "ωB97M-V_bond_orders": [0.28, 0.29]}], "ωB97M-V_charges_e": {"Ta": 1.94, "O₂": -0.98, "OH, on average": -0.44, "H₂O, on average": 0.19}, "most_positive_proton": {"on": "O", "ωB97M-V_charge_e": 0.441, "B3LYP-D4_bond_length_Å": 0.972}, "ωB97M-V_levels_eV": {"highest filled": -9.438, "lowest empty": 0.624}, "ωB97M-V_dipole_D": 20.0, "ωB97M-V_SMD_solvation_energy_kJ_per_mol": -262.6, "CCSD_T1_diagnostic": 0.0192, "B3LYP-D4_zero_point_energy_kJ_per_mol": 247.2, "symmetry_number": 1, "searched": {"relaxations by the learned potential": 396, "constitutions ranked by DFT": 62, "forms that DFT began to relax": 7}, "other_forms": [{"form": "[Ta(O₂)(OH)₃(H₂O)]", "spin": "singlet", "shape": "octahedral", "donors": {"O of O₂": 2, "OH": 3, "H₂O": 1}, "free_energy_above_it_with_no_outer_waters_kJ_per_mol": {"ωB97M-V": 9.9, "PBE0-D3(BJ)": 6.0, "r²SCAN-D4": 12.1, "LC-ωPBE-D3(BJ)": 7.7}}], "its_clusters_with_outer_waters": [{"hydrogen_bonds_given_to_the_outer_waters": 5, "hydrogen_bonds_taken_from_them": 5, "ωB97M-V_charge_on_them_e": 0.1, "B3LYP-D4_bonds_to_the_centre_Å": {"O of O₂": [1.985, 1.994], "OH": [1.954, 1.969, 1.975], "H₂O": [2.286, 2.321]}, "ωB97M-V_chemical_potential_less_that_with_no_outer_waters_kJ_per_mol": 3.2}]}, {"species": "H₂O₂", "spin": "singlet", "the_ligands'_movable_protons_are_on": {"O": 2}, "most_positive_proton": {"on": "O", "ωB97M-V_charge_e": 0.427, "B3LYP-D4_bond_length_Å": 0.975}, "ωB97M-V_most_negative_donor's_charge_e": -0.43, "ωB97M-V_levels_eV": {"highest filled": -11.226, "lowest empty": 1.436}, "ωB97M-V_dipole_D": 2.77, "ωB97M-V_SMD_solvation_energy_kJ_per_mol": -37.8, "CCSD_T1_diagnostic": 0.012, "B3LYP-D4_zero_point_energy_kJ_per_mol": 68.7, "symmetry_number": 2, "searched": {"relaxations by the learned potential": 88, "constitutions ranked by DFT": 1, "forms that DFT began to relax": 1}, "its_clusters_with_outer_waters": [{"hydrogen_bonds_given_to_the_outer_waters": 2, "hydrogen_bonds_taken_from_them": 3, "ωB97M-V_charge_on_them_e": 0.06, "ωB97M-V_chemical_potential_less_that_with_no_outer_waters_kJ_per_mol": 17.4}, {"hydrogen_bonds_given_to_the_outer_waters": 2, "hydrogen_bonds_taken_from_them": 3, "ωB97M-V_charge_on_them_e": 0.05, "ωB97M-V_chemical_potential_less_that_with_no_outer_waters_kJ_per_mol": 14.0}, {"hydrogen_bonds_given_to_the_outer_waters": 2, "hydrogen_bonds_taken_from_them": 3, "ωB97M-V_charge_on_them_e": 0.04, "ωB97M-V_chemical_potential_less_that_with_no_outer_waters_kJ_per_mol": 11.1}]}, {"species": "[Ta(O₂)₂(OH)(H₂O)₃]", "spin": "singlet", "coordination_number": 8, "shape": "distorted dodecahedral", "bonds_to_the_centre": [{"donor": "O of O₂", "B3LYP-D4_lengths_Å": [1.982, 1.987, 2.001, 2.016], "ωB97M-V_bond_orders": [0.73, 0.72, 0.68, 0.66]}, {"donor": "OH", "B3LYP-D4_lengths_Å": [1.984], "ωB97M-V_bond_orders": [0.78]}, {"donor": "H₂O", "B3LYP-D4_lengths_Å": [2.244, 2.246, 2.29], "ωB97M-V_bond_orders": [0.34, 0.34, 0.3]}], "ωB97M-V_charges_e": {"Ta": 1.92, "O₂, on average": -1.03, "OH": -0.46, "H₂O, on average": 0.2}, "most_positive_proton": {"on": "O", "ωB97M-V_charge_e": 0.443, "B3LYP-D4_bond_length_Å": 0.973}, "ωB97M-V_levels_eV": {"highest filled": -8.988, "lowest empty": 0.676}, "ωB97M-V_dipole_D": 17.34, "ωB97M-V_SMD_solvation_energy_kJ_per_mol": -256.4, "CCSD_T1_diagnostic": 0.019, "B3LYP-D4_zero_point_energy_kJ_per_mol": 260.6, "symmetry_number": 0.5, "searched": {"relaxations by the learned potential": 528, "constitutions ranked by DFT": 79, "forms that DFT began to relax": 12}, "other_forms": [{"form": "[Ta(O₂)₂(OH)(H₂O)₂]", "spin": "singlet", "shape": "pentagonal bipyramidal", "donors": {"O of O₂": 4, "H₂O": 2, "OH": 1}, "free_energy_above_it_with_no_outer_waters_kJ_per_mol": {"ωB97M-V": -0.4, "PBE0-D3(BJ)": -6.0, "r²SCAN-D4": -0.6, "LC-ωPBE-D3(BJ)": -4.5}}, {"form": "[Ta(HO₂)(O₂)(OH)₂(H₂O)]", "spin": "singlet", "shape": "pentagonal bipyramidal", "donors": {"O of O₂": 2, "O of HO₂": 1, "OH of HO₂": 1, "H₂O": 1, "OH": 2}, "the_ligands'_movable_protons_are_on": {"O, bound to the centre": 1}, "free_energy_above_it_with_no_outer_waters_kJ_per_mol": {"ωB97M-V": 1.4, "PBE0-D3(BJ)": -4.1, "r²SCAN-D4": 2.3, "LC-ωPBE-D3(BJ)": -2.6}}], "B3LYP-D4_harmonic_wavenumbers_cm⁻¹": "73 113 125 143 154 159 172 194 198 204 216 224 234 249 299 309 336 342 422 464 492 509 526 533 538 579 648 664 679 801 900 920 1566 1580 1585 3724 3726 3736 3798 3800 3816 3822", "B3LYP-D4_atoms_Å": "Ta 0.000 0.000 0.000; O -1.771 0.847 0.458; O -0.628 1.701 0.846; O 0.924 -0.667 1.627; O -0.244 -1.505 1.267; O 1.062 -0.981 -1.359; O -1.526 -1.251 -1.072; O 1.844 1.274 0.114; O -0.252 1.339 -1.841; H 1.923 -0.656 -1.657; H -2.314 -0.769 -1.377; H -1.156 -1.698 -1.854; H 1.892 1.978 -0.555; H 2.691 0.798 0.067; H -1.035 1.916 -1.852; H -0.225 0.890 -2.702", "its_clusters_with_outer_waters": [{"hydrogen_bonds_given_to_the_outer_waters": 6, "hydrogen_bonds_taken_from_them": 5, "ωB97M-V_charge_on_them_e": 0.15, "B3LYP-D4_bonds_to_the_centre_Å": {"O of O₂": [1.988, 2.005, 2.018, 2.027], "OH": [2.032], "H₂O": [2.186, 2.187, 2.245]}, "ωB97M-V_chemical_potential_less_that_with_no_outer_waters_kJ_per_mol": -26.3}], "the_first_cluster's_B3LYP-D4_atoms_Å": "Ta 0.000 0.000 0.000; O -1.902 0.513 0.477; O -0.941 1.553 0.881; O 0.972 -0.526 1.672; O -0.053 -1.516 1.285; O 1.381 -0.856 -1.220; O -1.249 -1.546 -1.044; O 1.562 1.525 0.126; O -0.495 1.039 -1.858; H 2.310 -0.559 -1.101; H -1.665 -1.203 -1.852; H -0.728 -2.349 -1.312; H 1.428 2.379 -0.405; H 2.469 1.194 -0.104; H -1.312 1.573 -2.103; H -0.008 0.804 -2.682; O 5.288 -1.195 0.921; H 5.810 -1.858 0.444; H 4.500 -1.689 1.280; O 2.098 -4.549 0.490; H 1.597 -4.205 -0.288; H 2.813 -5.082 0.112; O -2.958 2.315 -5.268; H -3.048 1.400 -5.577; H -2.173 2.650 -5.731; O -2.581 2.461 -2.542; H -3.324 2.007 -2.074; H -2.753 2.400 -3.511; O 0.679 -3.366 -1.571; H 0.804 -3.706 -2.471; H 1.136 -2.479 -1.541; O -1.393 3.933 -0.478; H -1.276 3.104 0.045; H -1.871 3.625 -1.276; O 3.055 -2.339 1.886; H 2.353 -1.655 1.783; H 2.731 -3.119 1.377; O -4.216 1.173 -0.805; H -3.388 0.930 -0.320; H -4.598 0.328 -1.086; O 1.262 3.741 -1.220; H 0.303 3.914 -1.058; H 1.341 3.479 -2.168; O 1.217 0.121 -3.748; H 1.377 -0.426 -2.939; H 0.874 -0.480 -4.426; O 3.825 0.352 -0.716; H 4.448 -0.179 -0.150; H 4.355 0.758 -1.417; O 1.696 2.897 -3.831; H 1.549 1.928 -3.877; H 1.081 3.273 -4.479"}], "run_times": ["a search by a learned potential (OrbMol-v2, with a cheap continuum), with single points by B3LYP-D4 in C-PCM water in PySCF, 4 runs (3 to 19 atoms): 18 to 270 s each on 8 vCPUs (AMD EPYC, Intel Xeon).", "relaxation of the likeliest forms by B3LYP-D4 in C-PCM water, in PySCF, 5 runs (15 to 16 atoms): 92 to 566 s each on 8 vCPUs (AMD EPYC, Intel Xeon).", "a search by a learned potential (OrbMol-v2, with a cheap continuum), with single points and forces by B3LYP-D4 in C-PCM water in PySCF, 4 runs (18 to 19 atoms): 288 to 587 s each on 8 vCPUs (AMD EPYC).", "relaxation of the likeliest forms by B3LYP-D4 in C-PCM water, in PySCF, 2 runs (3 to 4 atoms): 17 to 22 s each on 4 vCPUs (AMD EPYC).", "vibrations by B3LYP-D4 in C-PCM water, in PySCF, 3 runs (3 to 12 atoms): 5 to 610 s each on 4 vCPUs (AMD EPYC).", "def2-TZVPD single points in PySCF, in four functionals in SMD water, and in ωB97M-V also in C-PCM and a vacuum, 14 runs (3 to 16 atoms): 11 to 549 s each on 4 vCPUs (AMD EPYC, Intel Xeon).", "vibrations by B3LYP-D4 in C-PCM water, in PySCF, 4 runs (13 to 16 atoms): 174 to 259 s each on 16 vCPUs (AMD EPYC, Intel Xeon).", "a search of outer waters by a learned potential (OrbMol-v2, with a cheap continuum), 5 runs (40 to 52 atoms): 629 to 830 s each on 32 vCPUs (AMD EPYC, Intel Xeon).", "relaxation with outer waters by B3LYP-D4 in C-PCM water, in PySCF, 7 runs (40 to 52 atoms): 251 to 1,165 s each on 16 vCPUs (AMD EPYC).", "a search of outer waters by a learned potential (OrbMol-v2, with a cheap continuum), with a closed-shell stand-in for the centre, 2 runs (51 to 52 atoms): 924 to 1,257 s each on 32 vCPUs (AMD EPYC, Intel Xeon).", "vibrations with outer waters by B3LYP-D4 in C-PCM water, in PySCF, 7 runs (40 to 52 atoms): 796 to 1,885 s each on 32 vCPUs (AMD EPYC, Intel Xeon).", "def2-TZVPD single points in PySCF, in three functionals in SMD water, 2 runs (51 to 52 atoms): 1,090 to 1,297 s each on 16 vCPUs (AMD EPYC, Intel Xeon).", "def2-TZVPD single points in PySCF, in three functionals in SMD water, 3 runs (40 atoms): 822 to 1,223 s each on 8 vCPUs (AMD EPYC)."]}